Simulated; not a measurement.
{"formula": "Pd2Zn3", "space_group": "R-3m", "property": "Bader charges", "method": {"name": "r²SCAN, with Bader's analysis of the density", "program": "our DFT code", "known_error": "In our tests on over 100 crystals, our DFT code's and VASP's mean charges of an element differed by 0.01 e in the median, and by about 0.3 e at most, in perchlorates, where our DFT code's match a calculation with all the electrons."}, "notes": ["Sites are numbered by element in the order of the structure's list, and are given only where an element's atoms differ by 0.05 e or more.", "A Bader charge is not an oxidation state: in a salt it's usually smaller, and in an alloy it also counts how the atoms share the space.", "Our own script averages the atoms' charges, and gives any maximum of the density on a bond between two like atoms of a non-metal or metalloid to those atoms.", "Electrons between the atoms, as in an electride, count as an atom's unless the density has a maximum there."], "structure": {"cell": {"a": 4.195, "c": 13.821}, "sites": [["Pd", "6c", 0, 0, 0.3977], ["Zn", "3a", 0, 0, 0], ["Zn", "6c", 0, 0, 0.2013]], "relaxed_in": "r²SCAN", "starting_structure": "a calculated one from the Alexandria database"}, "values": {"mean_charges_e": {"Pd": -0.52, "Zn": 0.35}, "charges_of_unlike_sites_e": {"Zn1": 0.41, "Zn2": 0.32}, "mean_basin_volumes_Å3": {"Pd": 17.0, "Zn": 12.1}}, "ground_state": {"method": "r²SCAN", "program": "our DFT code", "energy_above_hull_meV_per_atom": 39, "magnetic_order": "none"}, "run_times": {"this_property": ["Our DFT code, r²SCAN single point with Bader charges (5 atoms, 1,600 k-points): 16 s on 4 vCPUs (AMD EPYC)."]}}